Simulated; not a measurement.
{"formula": "Zr3N4", "space_group": "I-43d", "property": "point defect", "of": {"defect": "O on N's site"}, "method": {"name": "r²SCAN supercell at one k-point, searched from several starting structures in PBEsol, relaxed in VASP, given its energies by single points in our DFT code, corrected for its size, and set against HSE06's band edges", "program": "VASP 6.6.1 for the supercells' structures, with our DFT code for their energies, our DFT code for the band edges and the permittivity, and pydefect 0.10.1 for the correction", "known_error": "Twenty donors' levels were 0.15 eV from measured ones on average, but the seven deeper than 0.1 eV were 0.4 off and the worst 1.4; formation energies were 0.5 eV off for Schottky and Frenkel pairs, nearly all in halides, and a like calculation of neutral oxygen vacancies was 0.8 eV off. All those tests but the oxygen vacancies' had VASP's energies for the supercells, and not our DFT code's. The cells weren't relaxed again in our DFT code, which would usually change the energies only slightly."}, "notes": ["Charges from +1 to −1 were calculated, in a supercell of 56 atoms whose images lie 9.6 Å apart. There, at one mean-value k-point, away from Γ, VASP relaxed eight defect structures with PBEsol, and then, with r²SCAN, the best at each charge that the defect held. A relaxation stops, often at its first step in the second functional, once it is predicted to gain under 4 meV more in the first or 8 meV in the second, and that gain is counted. One that runs out of steps may have up to 50 meV left. The size correction (after Kumagai and Oba) uses a static permittivity of 44.", "Only the nearest neighbours are listed, so longer bonds may be left out.", "The remaining notes are on the crystal's structure and ground state.", "The measured crystal that matches it was made under high pressure, and may be only metastable at normal pressure.", "A real form can lie above another if it is made at high pressure or temperature. DFT can also misrank two forms, as r²SCAN puts rutile above anatase, and hcp Co above bcc."], "caution": "Some of these results are doubtful; see the notes after them.", "values": {"host_band_gap_eV": 1.56, "stable_charges": [1, 0], "further_charges_may_be_stable": true, "transition_levels": [{"charges": "+1/0", "above_valence_band_eV": 1.56, "below_conduction_band_eV": 0.0, "kind": "shallow donor"}], "formation_energy_with_fermi_level_at_valence_band_top_eV": {"+1": -0.4, "0": 1.16}, "formation_energy_with_fermi_level_in_mid_gap_eV": 0.39, "growth_for_these_energies": {"chemical_potentials_from_elements_at_0_K_eV": {"O": -3.72, "N": 0.0}, "in_equilibrium_with": ["the phases into which the crystal would decompose, in its place", "solid Zr₄N₅ from OQMD", "solid Zr₂ON₂ from the Materials Project"]}}, "structure": {"cell": {"a": 6.776}, "sites": [["Zr", "12a", 0.375, 0, 0.25], ["N", "16c", 0.0647, 0.0647, 0.0647]], "relaxed_in": "r²SCAN", "starting_structure": "a measured one from the Crystallography Open Database"}, "ground_state": {"method": "r²SCAN", "program": "our DFT code", "energy_above_hull_meV_per_atom": 61, "magnetic_order": "none"}, "notes_on_the_results": {"notes": ["Aligned by the mean electrostatic potential, HSE06's valence-band top lies 0.44 eV below r²SCAN's, and its conduction-band bottom 0.12 eV above r²SCAN's, whose gap is 1.01 eV with the supercell's settings. Unless it is said below, a deep level stays put while those edges move, so its depth changes by that edge's shift.", "The formation energies and levels are from single points in our DFT code with r²SCAN, at the same k-point, on the structures that VASP relaxed: the perfect cell's and the defect's at a charge of +1. The elements' energies are our DFT code's too, as the chemical potentials are. The structures, the spins, the orbitals that decide which states count and the band masses are VASP's. So are r²SCAN's own gap and band edges above.", "The level (+1/0) is shallow: no deeper state of its electron was found by a search that began in PBEsol, and a hydrogen-like model with a calculated band mass of 0.43 free-electron masses binds it by under 0.01 eV.", "At a charge of +1, it has 6 Zr at 2.21 to 2.59 Å and 3 N at 2.65 Å, where N had 6 Zr at 2.22 to 2.49 Å and 3 N at 2.66 Å.", "By these energies the crystal can't form from N₂ at 1000 K and 1 bar (−1.03 eV for N), so, of the growths that its competing phases allow, the one that needs the least of that gas is taken, whether or not it is the best. These energies put the crystal 32 meV per atom above its competing phases of other formulas, so it is taken as level with them, which narrows the chemical potentials' range or fixes them.", "At a charge of −1 the extra electrons spread widely from each of the search's usual starting structures that settled in PBEsol, whose conduction band lies too low. So four distorted starting structures were relaxed again at a k-point where that band lies 0.39 eV higher. None gave a settled structure with those electrons localised in the gap. A DX centre isn't ruled out.", "With the Fermi level less than 0.40 eV above the valence-band top its energy is below zero, so it would form until it had pushed the Fermi level back.", "The remaining notes are on the crystal's structure and ground state.", "The crystal lies 61 meV per atom above another structure of this formula, one from the Materials Project in space group Pnma.", "At its size, the gap in r²SCAN is typically 20 to 40% too narrow, by our tests, and can be under half the real one."]}, "run_times": {"this_property": ["Our DFT code, r²SCAN single point, 3 runs: from 8 s (14 atoms, 4×4×4 k-mesh) to 24 s (56 atoms, 1 k-point) on 4 vCPUs, summing to 50 s.", "Our DFT code, HSE06 single point with band energies (14 atoms, 5×5×5 k-mesh, bands at 1 k-point): 42 s on 16 vCPUs (AMD EPYC).", "Our DFT code, r²SCAN single point with band energies (14 atoms, 5×5×5 k-mesh, bands at 4 k-points): 7 s on 4 vCPUs (AMD EPYC).", "Our DFT code, r²SCAN DFPT Γ-point phonons, permittivity and Born charges with their ground state (14 atoms, 6×6×6 k-mesh, further k-points of its own for the field's response): 42 s on 16 vCPUs (AMD EPYC).", "pydefect, finite-size charge corrections, 7 runs: 2 to 3 s each on 4 vCPUs, summing to 15 s.", "Its runs, timed or not, include those on the perfect crystal, and any on an element, but not those behind its hull of competing phases."]}}